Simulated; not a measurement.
{"formula": "Bi4O3(BO3)2", "space_group": "P2_1/c", "property": "large polarons", "method": {"name": "r²SCAN, by Fröhlich's model and Feynman's solution of it, from the band masses, the Born charges and the vibrations at Γ", "program": "dft", "known_error": "In our tests on six simple semiconductors and halides, the electrons' coupling lay within 20% of the value that follows from measurements in five (listed by Devreese, arXiv:cond-mat/0004497) and was half of it in CuCl (whose measured phonon we took from memory), and holes, edges of d or f bands and compounds of Pb, Bi or Po weren't tested."}, "notes": ["Spin–orbit coupling is left out. Where an edge is made of the levels of Bi, other than s levels, it can change that carrier's mass severalfold, and the other values change with the mass.", "Masses are in electron masses, at the polar phonons' energy from each band edge, and α is the Fröhlich coupling. The model leaves out short-range forces, which can trap a carrier whatever its α.", "The remaining notes are on the crystal's structure and ground state.", "With spin–orbit coupling a gap in r²SCAN is usually too narrow, so it needn't be nearer the real one than the gap without."], "caution": "Some of these results are doubtful; see the notes after them.", "values": {"electron_frohlich_coupling": 3.16, "electron_polaron_binding_meV": 152, "electron_polaron_mass_m_e": 2.0, "hole_frohlich_coupling": 6.15, "hole_polaron_binding_meV": null, "hole_polaron_mass_m_e": null, "mean_longitudinal_polar_phonon_meV": 46}, "structure": {"cell": {"a": 11.14, "b": 6.635, "c": 11.083, "beta": 90.89}, "sites": [["Bi", "4e", 0.0036, 0.0769, 0.1585], ["Bi", "4e", 0.1565, 0.5639, 0.0199], ["Bi", "4e", 0.3053, 0.0489, 0.9908], ["Bi", "4e", 0.492, 0.0167, 0.3467], ["B", "4e", 0.2518, 0.2346, 0.7661], ["B", "4e", 0.2754, 0.7423, 0.2453], ["O", "4e", -0.0003, 0.6036, 0.8946], ["O", "4e", 0.1165, 0.5996, 0.5041], ["O", "4e", 0.1595, 0.678, 0.2206], ["O", "4e", 0.1783, 0.2299, 0.8665], ["O", "4e", 0.2123, 0.1847, 0.1586], ["O", "4e", 0.3127, 0.7119, 0.8604], ["O", "4e", 0.3524, 0.7449, 0.6481], ["O", "4e", 0.3645, 0.1568, 0.7828], ["O", "4e", 0.421, 0.1547, 0.5135]], "relaxed_in": "r²SCAN", "starting_structure": "a measured one from the Crystallography Open Database"}, "ground_state": {"method": "r²SCAN", "program": "dft", "energy_above_hull_meV_per_atom": 0, "magnetic_order": "none"}, "notes_on_the_results": {"notes": ["ε∞ is 5.00 and ε₀ is 47.7, and 1/ε∞ − 1/ε₀, as a mean over directions, is 0.176. The longitudinal polar modes that screen most lie between 23 and 87 meV. One mean stands for them only roughly.", "Electrons, at Γ: the conductivity mass is 0.96, and α uses ⟨√m⟩² = 0.97. Summed over the polar modes, α is 3.16, and with a mean phonon of 46 meV the length √(ħ/2mω) is 9.2 Å. The polaron is bound by 152 meV, and its mass is 2.0.", "Holes, at Γ: the conductivity mass is 4.3, and α uses ⟨√m⟩² = 3.7. Summed over the polar modes, α is 6.15, and with a mean phonon of 46 meV the length √(ħ/2mω) is 4.8 Å. The polaron is bound by 317 meV, and its mass is 36. By direction and band, the masses run from about 1.8 to 6.4 or more, so one mass stands for them only roughly. The polaron's binding and mass count as no value, since so strongly coupled a carrier may well trap itself and hop, which a large polaron's model doesn't describe.", "Each band within 0.12 eV of an edge is calculated out to 0.4 Å⁻¹ from it, and interpolated smoothly between the calculated directions. The conductivity mass is from the carriers' mean squared speed in those bands, by Boltzmann's weights. Their kT is set to two fifths of the phonons' energy, so that a parabolic band's current would be carried at that energy.", "For the coupling and the range of masses, a band is taken as a parabola in each direction, which understates α and the polaron's mass where it flattens further out. Where it doesn't reach the phonons' energy, the parabola is fitted where it comes nearest to that, and is rough. In the coupling, a split-off band counts by its Boltzmann factor at 300 K, or is left out if it's over 0.04 eV away and flat in some direction. A polaron's mass is the conductivity mass times the factor that Feynman's whole solution gives for the ellipsoid that best fits its band.", "The remaining notes are on the crystal's structure and ground state.", "The ground state's band edges weren't searched for again with spin–orbit coupling, so its gap with that may be too wide.", "Without spin–orbit coupling, a wide gap in r²SCAN of an oxide of Bi is typically within about 10% of the measured edge of absorption."]}, "run_times": {"this_property": ["r²SCAN DFPT Γ-point phonons, permittivity and Born charges with their ground state (60 atoms, 12 k-points, further k-points of its own for the field's response): 4.5 min on 16 vCPUs (AMD EPYC).", "r²SCAN DFPT Γ-point phonons with their ground state (60 atoms, 54 k-points): 20 min on 16 vCPUs (AMD EPYC).", "r²SCAN single point with band energies (60 atoms, 12 k-points, bands at 105 k-points): 96 s on 16 vCPUs (Intel Xeon).", "Together these used 7.0 vCPU-hours."]}}